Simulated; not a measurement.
{"formula": "Ca2BiF", "space_group": "P2_1/c", "property": "self-trapping of a carrier as a small polaron", "of": {"carrier": "hole"}, "method": {"name": "r²SCAN+rVV10 supercell at one k-point, searched from several distortions in PBEsol, with the carrier's self-interaction avoided by taking its energy from an orbital of the distorted, neutral cell and its forces from a run with a twentieth of it, and corrected for the cell's size", "program": "VASP 6.6.1, with our DFT code for the permittivities, and pydefect 0.10.1 for the correction", "known_error": "In 34 cases in oxides and halides, of which only three were free holes, it agreed with measurement on whether a carrier traps itself."}, "notes": ["A starting distortion around a single atom was calculated for Bi, Ca and F.", "The values leave out spin–orbit coupling.", "The remaining notes are on the crystal's structure and ground state.", "Without spin–orbit coupling, the gap in r²SCAN+rVV10 of a compound of Pb, Bi or Po can be far wider than the real one, as it is in PbTe and Bi₂Te₃.", "With spin–orbit coupling a gap in r²SCAN+rVV10 is usually too narrow, so it needn't be nearer the real one than the gap without."], "values": {"trapping_energy_eV": 0.0}, "structure": {"cell": {"a": 9.001, "b": 6.67, "c": 7.064, "beta": 101.91}, "sites": [["Ca", "4e", 0.0428, 0.2398, 0.3807], ["Ca", "4e", 0.3574, 0.5064, 0.2185], ["Bi", "4e", 0.2821, 0.5113, 0.688], ["F", "4e", 0.0993, 0.0449, 0.6561]], "relaxed_in": "r²SCAN+rVV10", "starting_structure": "a calculated one from the Alexandria database"}, "ground_state": {"method": "r²SCAN+rVV10", "program": "our DFT code", "energy_above_hull_meV_per_atom": 18, "magnetic_order": "none"}, "notes_on_the_results": {"notes": ["The supercell has 48 atoms, and its images lie 9.7 Å apart. In that cell, at one mean-value k-point, away from Γ, VASP relaxed five starting distortions with PBEsol, and then with r²SCAN+rVV10 the lowest that stayed localised and the likeliest that didn't. In r²SCAN+rVV10, at that k-point, the undistorted cell's highest filled orbital is 83% on Bi and 14% on Ca, counting only what lies within spheres about the atoms. The hole's level is the energy of the highest filled orbital of the distorted, neutral cell.", "A localised hole is only metastable, and costs 0.14 eV more than a free one at the valence-band top. So the trapping energy is given as 0. Its level lies 0.28 eV above that edge, and the distortion costs 0.42 eV.", "The carrier is shared by two Bi, which close from 4.73 to 4.48 Å and hold 37% and 36% of its orbital.", "These energies already include pydefect's correction for the cell's small size, mostly for the ions' polarisation beyond it. It lowers the hole's energy by 0.14 eV and deepens its level by 0.28 eV, but those parts depend on the supercell, and only the totals belong to the crystal. The correction uses a high-frequency permittivity of 7.2 to 8.1 by axis, and a static permittivity of 13 to 29 by axis."]}, "run_times": {"this_property": ["Our DFT code, r²SCAN single point (16 atoms, 24 k-points): 14 s on 4 vCPUs (AMD EPYC).", "Our DFT code, r²SCAN single point (16 atoms, 90 k-points): 11 s on 16 vCPUs (AMD EPYC).", "Our DFT code, r²SCAN single point with band energies (16 atoms, 24 k-points, bands at 74 k-points): 17 s on 16 vCPUs (AMD EPYC).", "Our DFT code, r²SCAN single point with band energies, 2 runs (16 atoms, 24 k-points): 17 s (bands at 10 k-points) and 24 s (bands at 22 k-points) on 4 vCPUs (AMD EPYC).", "Our DFT code, r²SCAN DFPT Γ-point phonons, permittivity and Born charges with their ground state (16 atoms, 36 k-points, 100-point k-mesh for the density and further k-points of its own for the field's response): 2.0 min on 16 vCPUs (AMD EPYC).", "pydefect, finite-size charge corrections, 4 runs: 4 to 8 s each on 4 vCPUs (AMD EPYC), summing to 24 s."]}}